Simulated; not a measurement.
{"film": "Rh", "face": "Rh(111)", "precursor": "Rh(C2H4)2(acac)", "co_reactants": ["O2"], "abbreviations": {"Hacac": "acetylacetone (enol), C5H8O2", "acac": "acetylacetonate, C5H7O2"}, "about": "A calculated cycle of thermal atomic layer deposition (ALD), in growth on one face of the film itself, so it says nothing of nucleation on another material. Its values are calculated, and use a measurement only where they say so. The precursor and the process may never have been tried, and volatility wasn't calculated. * marks an adsorbed species, (g) a gas and (s) a solid. Formulas show which atoms are joined, and no multiple bonds.", "caveat": "In rev-vdW-DF2's tests of this slab with Cl, CO and an adatom, a finer k-mesh than the energies' moved an energy of adsorption by up to 0.01 eV (0.6%), a wider cell (where the site was the same) by 0.04 eV (2.1%), and more held layers by 0.06 eV (3.0%), where the percentages are of those energies' mean size. The clean slab has no moment in rev-vdW-DF2, but r²SCAN+rVV10 has a magnetic state that is 3 meV an atom lower, which isn't used.", "series": ["Thermal ALD on Rh(111) with O2, in which the metal's precursor changes", "Thermal ALD on Rh(111) from Rh(C2H4)2(acac), in which the co-reactant changes", "Thermal ALD from Rh(C2H4)2(acac) and O2, in which the film or its face changes"], "conditions": "Rh(C2H4)2(acac) at 10 Pa for 2 s, then O2 at 100 Pa for 10 s, each followed by 5 s in vacuum.", "method": {"slab": "The slab was cut from the crystal at rev-vdW-DF2's lattice (a = 3.811 Å), and is 6.6 Å thick, with its lowest 50% of atoms held.", "dft": "Plane-wave PAW DFT in our DFT code. Each adsorbed fragment and each step was calculated alone on a slab about 11 to 14 Å wide. Learned potentials proposed poses and paths, and rev-vdW-DF2 gave the structures and the adsorbates' harmonic vibrations. r²SCAN+rVV10, optB88-vdW and RPBE are single points on those. optB88-vdW is close kin to rev-vdW-DF2, so their agreement shows little. RPBE has no dispersion, and can leave a molecule unbound on those structures, which acts as a false barrier to its landing, so its kinetics means little for bulky precursors.", "network": "The steps were listed by rule: the loss of each ligand, the scissions of small fragments, chosen transfers of H and of ligands, and the ways to volatile products. A step outside that list may be faster. A metal complex or silane that any of our cycles doses is taken only in the pose in which it lands, even where a step makes it on the face. Some have a form that is lower by 0.2 to about 2 eV, so such a step can be far too slow. A larger ligand breaks down only by the one or two routes that a rough search with the learned potential PET-MAD found easiest, and takes H in one order. That choice matters: for one Ru precursor, adding other cycles' carbon fragments cut the growth 7 to 600 times, and the precursor's own deposition thousands of times.", "rates": "Harmonic transition-state theory, on the adsorbates' own modes less a saddle's lowest, with those under 50 cm⁻¹ raised to that, and ideal gases with their full entropy. There's no tunnelling, and equivalent paths count once. Diffusion and a molecule's landing in its adsorbed state are assumed to have no barrier. An atom joins or leaves a solid, with no barrier, as a bare adatom. On a flat face a lone one usually lies well above the solid, so the last ligand may leave more easily at a real step or island. A metal atom can also do so with one of the face's O, as at a kink, and in a further run with one halogen. Either can give etching, which may or may not be real. Where DFT's layers of a compound film's own elements, or of Al or Zn, gather into islands, atoms also pass straight between those and the solids, which can speed etching as well as growth, though a step's values are a lone adatom's. Other atoms first have to leave theirs.", "simulation": "Our own mean-field rate equations, with 15 sites a nm² and nothing fitted to measurements, ran from the clean face for up to 100 cycles. Residues can go on building up for thousands, so even a growth that isn't marked as still changing may later fall, or stop. By-products never return, one with a metal, Si or B but no C or H leaves no faster than its vapour pressure in that functional allows (where it isn't also a reactant, and the calculated solids and 100 Pa of O2 can make it up; RPBE's is often many powers of ten above the others', and can give false etching), and the face keeps its structure. In a cycle, residues stay on top and block the face, and a solid that their chemical potentials favour is only noted. The precursor was also run by itself, on the steps that all its cycles on this face share, and once more with its metal's carbides, nitrides, oxides and phosphides free to grow and one atomic layer of the film within reach. Any carbon of its own can also become graphite, with no barrier, in a third such run, and in no other. In those three its own O, and its N except on a nitride, are crowded as its other fragments are. No other solid has a surface of its own, so the model can miss the growth of an oxide that ends a real window. The cycles ended sooner only where they repeated exactly, or were very slow to integrate. Any others are marked as still changing if their deposit varied by over 5% plus 0.005 atoms a nm² in the last 30, unless they swing. A swing's mean can depend on the time steps. Bare foreign adatoms that are under 1e-20 a site name no solid, unless the face also holds islands of them, or bare carbon chains.", "crowding": "A fragment's binding weakens as in DFT's layers of it, or of one with the same two or more atoms other than H, and steeply beyond the densest, which a small cell can make too sharp for a large ligand. Any other, and NH3, is raised by the layer's spreading pressure times its van der Waals footprint, and if it's volatile by at most its binding. Any attraction in DFT's layers is left out, unless single atoms gather into islands. A gas with a calculated vapour pressure counts as volatile above 1e-4 Pa, a sharp switch that can itself start or stop the growth. Only this cycle's own layers lend their curves, so another cycle on this face may crowd the same fragment differently. A molecule that may lie on top of the layer takes almost no room, so one that evaporates slowly can pile up past a layer. A metal complex's saddle is raised as its reactants are, and any other by the mean of its two sides. There are no hydrogen bonds between unlike species, so NH3 and H2O are hindered too much. In 5678 of our rev-vdW-DF2 calculations of a fragment or a saddle in a layer of another, made after this rule was chosen, the mean rise was 0.52 eV, and 0.80 eV by this rule, whose mean error was 0.50 eV (77% of the rises' mean size). 40% of those layers were of O, CO, Cl or F, and 75% on pure metals. A full layer can jam, since a step's products need their whole size in it, which can give a false lack of growth. Growth can be very sensitive to those sizes: making one residue 7% smaller cut one cycle's a hundredfold, and giving fragments that differ only in H their own sizes, in place of one, moved some onsets by over 200 K, in several functionals alike. The model also assumes that H crowds only H, that bare metal atoms crowd only each other, that a co-reactant's own O, N, halogen, Si, B, Al or Zn species crowd only each other (but for O beside a halide or oxide precursor), and that all the rest crowd each other. In DFT's layers those groups do crowd each other. The assumption stands in for a real layer's defects and for reactions on top of it, so the groups' amounts can add up to more than a real face holds. One further run has a single group. Where a layer was calculated in two cells, and its lone fragment binds more strongly in the wider one than in the narrower, that gain is left out, as is any smaller repulsion."}, "checks_against_measurements": ["This model missed our pass mark against published processes (70% of each outcome right, and temperatures within 50 K, better than guessing their median and 75% in order). So did an earlier version, whose cases guided its changes. It ran at its own doses, on flat faces, and is fitted to no case, but wasn't built blind to any. Growth counted, self-limited or not, at any temperature that the paper tried, unless one foreign solid stayed favoured. The figures are rev-vdW-DF2's. Its new cases are too few for a pass. Of 6 processes that grew the metal, it grew it in 3, but all of those are just old cases with one more dose. In 6 that grew an oxide or a nitride, it grew no metal, but nothing else either. For 7 precursors, its temperatures of decomposition were a mean 219 K from the published ones (42% of the absolute temperature; +162 K with its sign), or 120 K (23%; +40 K) if their carbon can become graphite, against 85 K for guessing their median. Many of the published ones are only upper bounds, and one is disputed. On the old cases, which are no test of the changes, it grew the metal in 19 of the 24 that did (RPBE in 4, and rev-vdW-DF2 in 2 if every adsorbate crowds every other), and wrongly in 3 of the 11 that didn't. It was off by 78 K (16%; +58 K) in 18 lowest reported temperatures of growth, against 47 K for guessing, and by 267 K (50%; +255 K) in 8 of decomposition, or 126 K (24%; +37 K) with graphite, against 86 K. Temperatures outside 50 to 650 °C count as those ends, and without graphite 9 of the 15 precursors didn't decompose below 650 °C. Most of the processes that grew the metal burn the ligands of Ru, Rh or Ir, and none confirms the model's growth from a chloride, or of a silicide or an aluminide.", "Against the tabulated enthalpies of 26 whole reactions of 12 precursors (halides, carbonyls and RuO₄), for each molecule of precursor, the mean absolute error was 1.57 eV (47% of the mean size) in rev-vdW-DF2, 1.59 (47%) in r²SCAN+rVV10, 1.94 (57%) in optB88-vdW and 1.76 (52%) in RPBE. Every one was too far uphill in every method, so the methods' spread doesn't show this error. VASP repeated three of them in all but RPBE, and was a further 0.05 to 0.36 eV uphill (2% to 13% of the error). In rev-vdW-DF2, 93 differences between them of over 0.3 eV (5.1 on average) were 15% off, and 95% had the right sign. So rev-vdW-DF2 missed our pass mark (0.5 eV and 15%). For 3 that burn two precursors' ligands, the mean absolute error was 5.53 eV (8.9% of the mean size) in rev-vdW-DF2, 4.46 (7.1%) in r²SCAN+rVV10, 5.67 (9.1%) in optB88-vdW and 4.88 (7.8%) in RPBE. So rev-vdW-DF2 missed our pass mark (the same).", "Against 15 barriers of small molecules on Ru, Rh, Ir and NiAl, derived from measurements (three are those of functionals that match molecular beams, one of them RPBE), the mean absolute error was 0.41 eV (46% of the mean size) in rev-vdW-DF2, 0.50 (55%) in r²SCAN+rVV10, 0.35 (39%) in optB88-vdW and 0.16 (18%) in RPBE. On average rev-vdW-DF2 put the 7 from the gas 0.56 eV (77%) too low, the 5 splittings on the surface 0.29 eV (31%) too low and the 3 recombinations 0.28 eV (22%) too high. In rev-vdW-DF2, 29 differences between them of over 0.2 eV (0.87 on average) were 58% off, and 86% had the right sign. So rev-vdW-DF2 missed our pass mark (0.2 eV and 25%, with differences under 50% off and 85% right in sign). RPBE met it. Trends between faces are barely tested. No measured case had a halogen, a precursor or a large ligand, or was on Mo or a silicide.", "Against 9 binding energies of H, O and small molecules on Ru, Rh and Ir, derived from measurements, the mean absolute error was 0.33 eV (29% of the mean size) in rev-vdW-DF2, 0.49 (43%) in r²SCAN+rVV10, 0.33 (29%) in optB88-vdW and 0.29 (25%) in RPBE. In rev-vdW-DF2, all of them were too strong. RPBE's error is mostly that of NH₃ and two alkanes, which it binds too weakly or not at all. In rev-vdW-DF2, 7 differences between them of over 0.2 eV (0.61 on average) were 25% off, and 100% had the right sign. So rev-vdW-DF2 missed our pass mark (0.2 eV and 25%, with differences under 50% off and 85% right in sign). Trends between faces are barely tested. No measured case had a halogen, a precursor or a large ligand, or was on Mo or a compound."], "this_network": {"fragments": 65, "steps": {"with a saddle": 122, "with an estimated top": 3, "left out for want of a value": 1}, "layers": 12, "left_out": ["CH2* + O* → CH* + OH*"]}, "how_steps_are_given": "Each functional's list is the reaction energy and the barrier (electronic, in eV), and log10 of the rate constant per second at 200, 300 and 400 °C. All are for the bare face, and count from reactants that lie apart, so crowding changes them. A rate is the constant times each reactant's coverage, and a landing's is for one site at its dose's pressure. The bonds and the prefactor are rev-vdW-DF2's, and the prefactor goes with the electronic barrier at 300 °C. The lists of fastest steps rank only scissions, chosen transfers and desorption, and not additions or most other reverse steps, which may be faster.", "cycle": {"simulation": "rev-vdW-DF2's at 275 °C", "outcome": "self-limited growth", "its last cycle's balance for each Rh atom, to two figures, without traces but with side reactions, which an endless supply of gas can make huge": "Rh(C2H4)2(acac)(g) + 6.8 O2(g) → Rh(s) + 0.88 C2H4(g) + 6.3 CO2(g) + 0.91 CO(g) + 3.8 H2(g) + 1.9 H2O(g)", "route": "One closed route along that cycle's net flows, for one unit of Rh. Others run beside it, so its net reaction needn't be the balance.", "net": {"reaction": "Rh(C2H4)2(acac)(g) + 9 O2(g) → Rh(s) + 9 CO2(g) + 11/2 H2(g) + 2 H2O(g)", "electronic energy, and free energy at 200, 300 and 400 °C with each gas at 1 bar, in eV": {"rev-vdW-DF2": [-35.9, -40.28, -41.03, -41.79], "r²SCAN+rVV10": [-34.94, -39.32, -40.07, -40.83], "optB88-vdW": [-35.92, -40.31, -41.05, -41.81], "RPBE": [-35.6, -39.98, -40.73, -41.49]}, "agreement": "The functionals agree on the sign at 300 °C, where they differ by up to 0.98 eV, or 2% of its mean size.", "by_other_methods": {"about": "Enthalpy at 298 K, partly from measurement. The gases and the solid's free atoms are in each method, in Gaussians, with rev-vdW-DF2's vibrations. The atoms condense by their elements' measured enthalpies of sublimation (CRC Handbook, 2000), and a compound forms from its elements in rev-vdW-DF2. It has no spin–orbit coupling, whose lowering of a heavy atom would put deposition further downhill. No rate or simulation uses it. Against the tabulated enthalpies of 12 reductions of gaseous halides and oxides by H₂, the mean absolute error was 0.46 eV (20% of the mean size) in ωB97M-V, 0.55 (23%) in ωB97M(2) and 0.35 (15%) in CCSD(T). So ωB97M-V missed our pass mark (0.5 eV and 15%). On the 26 reactions by which the slabs' methods were checked, the mean absolute error was 0.72 eV (21% of the mean size) in ωB97M-V, 0.85 (25%) in ωB97M(2) and 0.32 (9.4%) in CCSD(T). On the 3 that burn ligands, the mean absolute error was 1.68 eV (2.7% of the mean size) in ωB97M-V, 1.68 (2.7%) in ωB97M(2) and 0.32 (2.1%) in CCSD(T) (on the 1 that gave a value). No scored case had Rh or Ir.", "enthalpy_at_25_°C_eV": {"CCSD(T)": -38.8, "ωB97M-V": -38.32, "ωB97M(2)": -38.22}}}, "doses": [{"dose": "Rh(C2H4)2(acac)", "sum": "Rh(C2H4)2(acac)(g) + 2 O* → Rh(s) + 2 CO2(g) + 11/2 H2(g) + 2 CHC* + 2 CH* + C*", "steps": [{"step": "Rh(C2H4)2(acac)(g) → Rh(C2H4)2(acac)*", "rev-vdW-DF2": [-2.46, 0.0, 3.7, 3.7, 3.6], "r²SCAN+rVV10": [-3.12, 0.0, 3.7, 3.7, 3.6], "optB88-vdW": [-2.48, 0.0, 3.7, 3.7, 3.6], "RPBE": [0.47, 0.47, -8.3, -7.4, -6.8]}, {"step": "Rh(C2H4)2(acac)* → Rh(CH3C(O)CHC(CH2)O)(C2H4)2* + H*", "rev-vdW-DF2": [-0.34, 0.45, 9.5, 10.1, 10.5], "r²SCAN+rVV10": [-0.42, 0.39, 10.1, 10.6, 10.9], "optB88-vdW": [-0.22, 0.54, 8.4, 9.2, 9.8], "RPBE": [-0.2, 0.55, 8.3, 9.1, 9.7], "bonds_at_the_saddle": "C–H 1.40 Å", "log10_prefactor": 14.0}, {"step": "Rh(CH3C(O)CHC(CH2)O)(C2H4)2* → Rh(C2H4)2* + CH3C(O)CHC(CH2)O*", "rev-vdW-DF2": [0.05, 0.43, 9.0, 9.8, 10.4], "r²SCAN+rVV10": [0.03, 0.37, 9.6, 10.3, 10.8], "optB88-vdW": [0.04, 0.36, 9.7, 10.4, 10.9], "RPBE": [-0.23, 0.31, 10.2, 10.8, 11.2], "bonds_at_the_saddle": "Rh–O 2.47 Å", "log10_prefactor": 13.6}, {"step": "CH3C(O)CHC(CH2)O* → CH2C(O)CHC(CH2)O* + H*", "rev-vdW-DF2": [-0.4, 0.26, 10.7, 10.9, 11.1], "r²SCAN+rVV10": [-0.52, 0.2, 11.3, 11.4, 11.6], "optB88-vdW": [-0.29, 0.39, 9.3, 9.8, 10.2], "RPBE": [-0.12, 0.52, 7.9, 8.7, 9.2], "bonds_at_the_saddle": "C–H 1.44 Å", "log10_prefactor": 13.2}, {"step": "CH2C(O)CHC(CH2)O* → CH2C(O)CHC(CH)O* + H*", "rev-vdW-DF2": [0.54, 1.13, 3.2, 5.1, 6.4], "r²SCAN+rVV10": [0.63, 1.24, 2.0, 4.1, 5.5], "optB88-vdW": [0.62, 1.2, 2.4, 4.4, 5.8], "RPBE": [0.38, 0.99, 4.7, 6.3, 7.4], "bonds_at_the_saddle": "C–H 1.58 Å", "log10_prefactor": 15.0}, {"step": "CH2C(O)CHC(CH)O* → CH2C(O)CHCO* + CH*", "rev-vdW-DF2": [-0.68, 0.52, 7.8, 8.7, 9.4], "r²SCAN+rVV10": [-0.86, 0.52, 7.8, 8.7, 9.4], "optB88-vdW": [-0.59, 0.6, 7.0, 8.1, 8.8], "RPBE": [-0.45, 0.65, 6.4, 7.6, 8.4], "bonds_at_the_saddle": "C–C 1.82 Å", "log10_prefactor": 13.3}, {"step": "Rh(C2H4)2* → Rh(C2H4)* + C2H4*", "rev-vdW-DF2": [-0.11, 0.09, 11.3, 11.4, 11.5], "r²SCAN+rVV10": [-0.08, 0.11, 11.2, 11.4, 11.5], "optB88-vdW": [-0.11, 0.11, 11.2, 11.3, 11.4], "RPBE": [-0.23, 0.16, 10.7, 10.9, 11.1], "bonds_at_the_saddle": "Rh–C 2.60 Å", "log10_prefactor": 12.3}, {"step": "CH2C(O)CHCO* → CH2C(CH)O* + CO*", "rev-vdW-DF2": [-0.26, 0.82, 5.4, 6.9, 7.9], "r²SCAN+rVV10": [-0.28, 0.91, 4.4, 6.1, 7.3], "optB88-vdW": [-0.23, 0.81, 5.5, 7.0, 8.0], "RPBE": [-0.44, 0.6, 7.7, 8.8, 9.6], "bonds_at_the_saddle": "C–C 1.83 Å", "log10_prefactor": 14.1}, {"step": "CH2C(CH)O* → CH2C(C)O* + H*", "rev-vdW-DF2": [-0.1, 0.45, 10.3, 10.9, 11.4], "r²SCAN+rVV10": [-0.17, 0.56, 9.1, 10.0, 10.6], "optB88-vdW": [-0.02, 0.47, 10.1, 10.8, 11.3], "RPBE": [-0.04, 0.23, 12.6, 12.9, 13.1], "bonds_at_the_saddle": "C–H 1.55 Å", "log10_prefactor": 14.9}, {"step": "CH2C(C)O* → CH2CO* + C*", "rev-vdW-DF2": [-0.29, 0.55, 8.4, 9.3, 10.0], "r²SCAN+rVV10": [-0.39, 0.65, 7.3, 8.5, 9.3], "optB88-vdW": [-0.27, 0.54, 8.5, 9.4, 10.1], "RPBE": [-0.27, 0.39, 10.1, 10.8, 11.2], "bonds_at_the_saddle": "C–C 1.99 Å", "log10_prefactor": 14.2}, {"step": "Rh(C2H4)* → Rh* + C2H4*", "rev-vdW-DF2": [0.35, 0.52, 6.8, 7.7, 8.4], "r²SCAN+rVV10": [0.32, 0.46, 7.4, 8.2, 8.8], "optB88-vdW": [0.35, 0.52, 6.7, 7.7, 8.3], "RPBE": [0.61, 0.83, 3.4, 4.9, 6.0], "bonds_at_the_saddle": "Rh–C 2.78 Å", "log10_prefactor": 12.3}, {"step": "CH2CO* → CHCO* + H*", "rev-vdW-DF2": [-0.17, 0.5, 9.6, 10.3, 10.8], "r²SCAN+rVV10": [-0.14, 0.56, 8.9, 9.7, 10.3], "optB88-vdW": [-0.12, 0.55, 9.0, 9.8, 10.4], "RPBE": [-0.26, 0.4, 10.6, 11.2, 11.6], "bonds_at_the_saddle": "C–H 1.54 Å", "log10_prefactor": 14.7}, {"step": "C2H4* → CH2CH* + H*", "times": "2", "rev-vdW-DF2": [-0.07, 0.45, 9.0, 9.5, 9.9], "r²SCAN+rVV10": [-0.17, 0.44, 9.0, 9.6, 10.0], "optB88-vdW": [0.08, 0.56, 7.8, 8.6, 9.1], "RPBE": [0.13, 0.62, 7.2, 8.1, 8.7], "bonds_at_the_saddle": "C–H 1.61 Å", "log10_prefactor": 13.5}, {"step": "CHCO* → CO* + CH*", "rev-vdW-DF2": [-1.19, 0.24, 11.0, 11.4, 11.7], "r²SCAN+rVV10": [-1.33, 0.2, 11.4, 11.8, 12.0], "optB88-vdW": [-1.13, 0.32, 10.1, 10.7, 11.0], "RPBE": [-1.11, 0.31, 10.2, 10.8, 11.1], "bonds_at_the_saddle": "C–C 1.59 Å", "log10_prefactor": 13.5}, {"step": "CH2CH* → C2H2* + H*", "times": "2", "rev-vdW-DF2": [-0.42, 0.22, 11.4, 11.7, 11.9], "r²SCAN+rVV10": [-0.46, 0.21, 11.4, 11.7, 11.9], "optB88-vdW": [-0.37, 0.27, 10.8, 11.2, 11.5], "RPBE": [-0.35, 0.28, 10.8, 11.1, 11.4], "bonds_at_the_saddle": "C–H 1.50 Å", "log10_prefactor": 13.6}, {"step": "C2H2* → CHC* + H*", "times": "2", "rev-vdW-DF2": [0.27, 0.97, 4.6, 6.2, 7.3], "r²SCAN+rVV10": [0.17, 0.93, 5.1, 6.6, 7.7], "optB88-vdW": [0.4, 1.09, 3.3, 5.1, 6.4], "RPBE": [0.39, 1.09, 3.3, 5.1, 6.4], "bonds_at_the_saddle": "C–H 1.61 Å", "log10_prefactor": 14.7}, {"step": "CO* + O* → CO2*", "times": "2", "rev-vdW-DF2": [0.95, 1.43, -2.1, 0.6, 2.5], "r²SCAN+rVV10": [1.12, 1.54, -3.2, -0.3, 1.7], "optB88-vdW": [0.86, 1.39, -1.6, 1.0, 2.9], "RPBE": [0.38, 1.36, -1.2, 1.3, 3.1], "bonds_at_the_saddle": "O–C 1.78 Å", "log10_prefactor": 13.2}, {"step": "CO2* → CO2(g)", "times": "2", "rev-vdW-DF2": [0.17, 0.17, 12.3, 12.4, 12.5], "r²SCAN+rVV10": [0.27, 0.27, 11.3, 11.6, 11.8], "optB88-vdW": [0.23, 0.23, 11.7, 11.9, 12.1], "RPBE": [-0.11, 0.0, 13.0, 13.1, 13.1], "log10_prefactor": 14.0}, {"step": "2 H* → H2*, with no saddle by assumption", "times": "11/2", "note": "Many starts of H2* fell apart as they relaxed on the learned potential PET-MAD, so the simulation lets it split and rejoin with no saddle, beside any path that has one. DFT didn't test that.", "reaction_energy_eV": {"rev-vdW-DF2": 0.57, "r²SCAN+rVV10": 0.62, "optB88-vdW": 0.53, "RPBE": 0.53}}, {"step": "H2* → H2(g)", "times": "11/2", "rev-vdW-DF2": [0.47, 0.47, 9.4, 10.2, 10.7], "r²SCAN+rVV10": [0.65, 0.65, 7.4, 8.6, 9.3], "optB88-vdW": [0.39, 0.39, 10.3, 10.9, 11.3], "RPBE": [0.22, 0.22, 12.0, 12.3, 12.6], "log10_prefactor": 14.3}, {"step": "Rh* → Rh(s)", "reaction_energy_eV": {"rev-vdW-DF2": -1.55, "r²SCAN+rVV10": -1.62, "optB88-vdW": -1.47, "RPBE": -1.36}}]}, {"dose": "O2", "sum": "9 O2(g) + 2 CHC* + 2 CH* + C* → 7 CO2(g) + 2 H2O(g) + 2 O*", "steps": [{"step": "O2(g) → O2*", "times": "9", "rev-vdW-DF2": [-1.7, 0.0, 5.2, 5.1, 5.1], "r²SCAN+rVV10": [-1.71, 0.0, 5.2, 5.1, 5.1], "optB88-vdW": [-1.73, 0.0, 5.2, 5.1, 5.1], "RPBE": [-0.92, 0.0, 5.2, 5.1, 5.1]}, {"step": "O2* → 2 O*", "times": "9", "rev-vdW-DF2": [-2.72, 0.09, 12.3, 12.4, 12.5], "r²SCAN+rVV10": [-2.93, 0.15, 11.6, 11.9, 12.0], "optB88-vdW": [-2.72, 0.08, 12.4, 12.5, 12.6], "RPBE": [-2.58, 0.11, 12.0, 12.2, 12.3], "bonds_at_the_saddle": "O–O 1.65 Å", "log10_prefactor": 13.2}, {"step": "CHC* + O* → CHCO*", "times": "2", "rev-vdW-DF2": [-0.22, 1.61, -4.2, -1.2, 0.9], "r²SCAN+rVV10": [-0.03, 1.78, -6.0, -2.7, -0.3], "optB88-vdW": [-0.32, 1.57, -3.7, -0.8, 1.3], "RPBE": [-0.56, 1.57, -3.8, -0.9, 1.2], "bonds_at_the_saddle": "C–O 1.90 Å", "log10_prefactor": 13.0}, {"step": "CHCO* → CO* + CH*", "times": "2", "values": "as above"}, {"step": "CH* + O* → HCO*", "times": "4", "rev-vdW-DF2": [0.4, 1.68, -4.6, -1.5, 0.7], "r²SCAN+rVV10": [0.52, 1.84, -6.3, -2.9, -0.4], "optB88-vdW": [0.36, 1.69, -4.6, -1.5, 0.7], "RPBE": [0.28, 1.66, -4.4, -1.3, 0.9], "bonds_at_the_saddle": "C–O 1.81 Å", "log10_prefactor": 13.3}, {"step": "HCO* → CO* + H*", "times": "4", "rev-vdW-DF2": [-1.08, 0.34, 10.3, 10.8, 11.2], "r²SCAN+rVV10": [-1.15, 0.31, 10.7, 11.2, 11.5], "optB88-vdW": [-1.01, 0.39, 9.8, 10.4, 10.9], "RPBE": [-1.15, 0.35, 10.2, 10.8, 11.2], "bonds_at_the_saddle": "C–H 1.19 Å", "log10_prefactor": 13.9}, {"step": "C* + O* → CO*", "rev-vdW-DF2": [-0.96, 1.84, -6.1, -2.7, -0.3], "r²SCAN+rVV10": [-0.79, 2.03, -8.2, -4.4, -1.8], "optB88-vdW": [-1.0, 1.84, -6.1, -2.7, -0.3], "RPBE": [-1.24, 1.8, -5.7, -2.4, 0.0], "bonds_at_the_saddle": "C–O 1.86 Å", "log10_prefactor": 13.5}, {"step": "CO* + O* → CO2*", "times": "7", "values": "as above"}, {"step": "CO2* → CO2(g)", "times": "7", "values": "as above"}, {"step": "H* + O* → OH*", "times": "4", "rev-vdW-DF2": [0.29, 1.29, 0.6, 2.9, 4.5], "r²SCAN+rVV10": [0.29, 1.4, -0.6, 1.9, 3.7], "optB88-vdW": [0.25, 1.3, 0.4, 2.8, 4.4], "RPBE": [0.3, 1.27, 0.8, 3.1, 4.7], "bonds_at_the_saddle": "O–H 1.36 Å", "log10_prefactor": 14.2}, {"step": "2 OH* → H2O* + O*", "times": "2", "rev-vdW-DF2": [-0.26, 0.11, 12.1, 12.2, 12.2], "r²SCAN+rVV10": [-0.11, 0.26, 10.5, 10.9, 11.1], "optB88-vdW": [-0.26, 0.11, 12.1, 12.2, 12.2], "RPBE": [-0.53, 0.0, 13.0, 13.1, 13.1], "bonds_at_the_saddle": "O–H 1.32 Å, H–O 1.14 Å", "log10_prefactor": 13.2}, {"step": "H2O* → H2O(g)", "times": "2", "rev-vdW-DF2": [0.5, 0.5, 10.1, 10.8, 11.3], "r²SCAN+rVV10": [0.64, 0.64, 8.6, 9.6, 10.2], "optB88-vdW": [0.51, 0.51, 10.0, 10.7, 11.2], "RPBE": [0.08, 0.08, 13.0, 13.1, 13.1], "log10_prefactor": 15.2}]}]}, "competing_reactions": {"fastest_steps_of_each_reactant_and_ligand": {"Rh(C2H4)2(acac)*": [{"step": "Rh(C2H4)2(acac)* → Rh(CH3C(O)CHC(CH2)O)(C2H4)2* + H*", "values": "as above"}, {"step": "Rh(C2H4)2(acac)* → Rh(C2H4)(acac)* + C2H4*", "note": "Its top is the highest of several saddles.", "rev-vdW-DF2": [-0.13, 0.38, 9.3, 10.0, 10.4], "r²SCAN+rVV10": [-0.14, 0.44, 8.7, 9.4, 10.0], "optB88-vdW": [-0.09, 0.43, 8.8, 9.6, 10.1], "RPBE": [-0.2, 0.51, 8.0, 8.9, 9.5], "bonds_at_the_saddle": "Rh–C 2.12 Å", "log10_prefactor": 13.3}, {"step": "Rh(C2H4)2(acac)* → Rh(C2H4)2* + acac*", "rev-vdW-DF2": [0.0, 0.45, 9.1, 9.9, 10.5], "r²SCAN+rVV10": [0.02, 0.56, 7.9, 8.9, 9.7], "optB88-vdW": [0.07, 0.45, 9.0, 9.9, 10.5], "RPBE": [-0.17, 0.38, 9.8, 10.5, 11.0], "bonds_at_the_saddle": "Rh–O 2.90 Å", "log10_prefactor": 13.9}, {"step": "Rh(C2H4)2(acac)* → Rh(C2H4)2(acac)(g)", "rev-vdW-DF2": [2.46, 2.46, -6.2, -1.6, 1.6], "r²SCAN+rVV10": [3.12, 3.12, -13.2, -7.4, -3.3], "optB88-vdW": [2.48, 2.48, -6.4, -1.8, 1.4], "RPBE": [-0.47, 0.0, 13.0, 13.1, 13.1], "log10_prefactor": 20.0}], "O2*": [{"step": "O2* → 2 O*", "values": "as above"}, {"step": "O2* → O2(g)", "rev-vdW-DF2": [1.7, 1.7, -1.0, 2.1, 4.2], "r²SCAN+rVV10": [1.71, 1.71, -1.1, 2.0, 4.1], "optB88-vdW": [1.73, 1.73, -1.3, 1.8, 3.9], "RPBE": [0.92, 0.92, 7.3, 8.9, 10.0], "log10_prefactor": 17.0}], "C2H4*": [{"step": "C2H4* → CH2CH* + H*", "values": "as above"}, {"step": "C2H4* → C2H4(g)", "rev-vdW-DF2": [1.26, 1.26, 3.3, 5.4, 6.9], "r²SCAN+rVV10": [1.49, 1.49, 0.7, 3.3, 5.1], "optB88-vdW": [1.23, 1.23, 3.6, 5.7, 7.2], "RPBE": [0.51, 0.51, 11.2, 12.0, 12.5], "log10_prefactor": 16.5}, {"step": "C2H4* → 2 CH2*", "rev-vdW-DF2": [0.23, 1.23, 0.4, 2.6, 4.1], "r²SCAN+rVV10": [0.11, 1.25, 0.2, 2.4, 3.9], "optB88-vdW": [0.42, 1.32, -0.6, 1.7, 3.4], "RPBE": [0.47, 1.39, -1.3, 1.1, 2.8], "bonds_at_the_saddle": "C–C 1.97 Å", "log10_prefactor": 13.4}], "acac*": [{"step": "acac* → CH3C(O)CHC(CH2)O* + H*", "rev-vdW-DF2": [-0.29, 0.39, 10.5, 11.1, 11.4], "r²SCAN+rVV10": [-0.41, 0.32, 11.2, 11.6, 11.9], "optB88-vdW": [-0.25, 0.46, 9.8, 10.4, 10.9], "RPBE": [-0.26, 0.43, 10.1, 10.7, 11.2], "bonds_at_the_saddle": "C–H 1.42 Å", "log10_prefactor": 14.5}, {"step": "acac* + O* → CH3C(O)CHC(CH2)O* + OH*", "rev-vdW-DF2": [0.0, 1.11, 3.2, 5.0, 6.3], "r²SCAN+rVV10": [-0.12, 1.1, 3.3, 5.1, 6.4], "optB88-vdW": [0.01, 1.17, 2.5, 4.4, 5.8], "RPBE": [0.04, 1.17, 2.6, 4.5, 5.9], "bonds_at_the_saddle": "C–H 1.43 Å, H–O 1.35 Å", "log10_prefactor": 14.8}]}, "the_precursor_alone": {"about": "One dose and purge of the precursor on the clean face at 400 °C, in rev-vdW-DF2's simulation.", "gases_given_off_less_taken_up_per_nm2": {"H2(g)": 11, "CO(g)": 4.7, "C2H4(g)": 3.1, "Rh(C2H4)2(acac)(g)": -2.4, "C2H2(g)": 0.052, "CH2CO(g)": 0.022}, "left_on_each_nm2": {"C2*": 4.1, "C*": 1.8, "CHC*": 0.056}, "one_of_its_routes": "Rh(C2H4)2(acac)(g) → Rh(s) + 2 C2H4(g) + 2 CO(g) + 7/2 H2(g) + 3/2 C2*", "steps": [{"step": "Rh(C2H4)2(acac)(g) → Rh(C2H4)2(acac)*", "values": "as above"}, {"step": "Rh(C2H4)2(acac)* → Rh(C2H4)2* + acac*", "values": "as above"}, {"step": "acac* → CH3C(O)CHC(CH2)O* + H*", "values": "as above"}, {"step": "CH3C(O)CHC(CH2)O* → CH2C(O)CHC(CH2)O* + H*", "values": "as above"}, {"step": "CH2C(O)CHC(CH2)O* → CH2C(O)CHC(CH)O* + H*", "values": "as above"}, {"step": "CH2C(O)CHC(CH)O* → CH2C(O)CHCO* + CH*", "values": "as above"}, {"step": "Rh(C2H4)2* → Rh(C2H4)* + C2H4*", "values": "as above"}, {"step": "CH2C(O)CHCO* → CH2C(CH)O* + CO*", "values": "as above"}, {"step": "CH2C(CH)O* → CH2C(C)O* + H*", "values": "as above"}, {"step": "CH2C(C)O* → CH2CO* + C*", "values": "as above"}, {"step": "Rh(C2H4)* → Rh* + C2H4*", "values": "as above"}, {"step": "CH2CO* → CHCO* + H*", "values": "as above"}, {"step": "CHCO* → CO* + CH*", "values": "as above"}, {"step": "C2H4* → C2H4(g)", "times": "2", "values": "as above"}, {"step": "CO* → CO(g)", "times": "2", "rev-vdW-DF2": [2.1, 2.1, -5.7, -1.9, 0.7], "r²SCAN+rVV10": [2.3, 2.3, -7.8, -3.7, -0.8], "optB88-vdW": [2.0, 2.0, -4.6, -1.0, 1.5], "RPBE": [1.58, 1.58, -0.2, 2.7, 4.6], "log10_prefactor": 16.6}, {"step": "CH* → C* + H*", "times": "1/2", "rev-vdW-DF2": [0.28, 1.03, 3.5, 5.2, 6.4], "r²SCAN+rVV10": [0.17, 0.98, 3.9, 5.6, 6.8], "optB88-vdW": [0.35, 1.09, 2.8, 4.6, 5.9], "RPBE": [0.37, 1.1, 2.7, 4.5, 5.9], "bonds_at_the_saddle": "C–H 1.61 Å", "log10_prefactor": 14.2}, {"step": "CH* + C* → CHC*", "times": "3/2", "rev-vdW-DF2": [0.45, 1.33, -1.1, 1.3, 3.1], "r²SCAN+rVV10": [0.57, 1.42, -2.1, 0.5, 2.4], "optB88-vdW": [0.45, 1.31, -1.0, 1.5, 3.2], "RPBE": [0.42, 1.3, -0.8, 1.6, 3.3], "bonds_at_the_saddle": "C–C 2.29 Å", "log10_prefactor": 13.0}, {"step": "CHC* → C2* + H*", "times": "3/2", "rev-vdW-DF2": [0.56, 1.32, 0.6, 2.9, 4.5], "r²SCAN+rVV10": [0.49, 1.31, 0.7, 2.9, 4.5], "optB88-vdW": [0.6, 1.36, 0.2, 2.6, 4.2], "RPBE": [0.59, 1.35, 0.3, 2.6, 4.2], "bonds_at_the_saddle": "C–H 1.63 Å", "log10_prefactor": 14.5}, {"step": "2 H* → H2*, with no saddle by assumption", "times": "7/2", "values": "as above"}, {"step": "H2* → H2(g)", "times": "7/2", "values": "as above"}, {"step": "Rh* → Rh(s)", "values": "as above"}]}, "by_thermodynamics": {"about": "Each reactant's most favourable overall reaction by itself or with the film, whatever its rate, among the calculated solids and this network's gases, by rev-vdW-DF2's free energy at 300 °C.", "Rh(C2H4)2(acac)": {"reaction": "Rh(C2H4)2(acac)(g) → Rh(s) + 17/4 C(s) + CO2(g) + 15/4 CH4(g)", "electronic energy, and free energy at 200, 300 and 400 °C with each gas at 1 bar, in eV": {"rev-vdW-DF2": [-3.92, -6.36, -6.82, -7.26], "r²SCAN+rVV10": [-3.89, -6.33, -6.79, -7.23], "optB88-vdW": [-3.87, -6.32, -6.78, -7.22], "RPBE": [-3.81, -6.25, -6.71, -7.15]}, "agreement": "The functionals agree on the sign at 300 °C, where they differ by up to 0.11 eV, or 2% of its mean size."}, "O2": {"reaction": "Rh(s) + O2(g) → RhO2(s)", "electronic energy, and free energy at 200, 300 and 400 °C with each gas at 1 bar, in eV": {"rev-vdW-DF2": [-2.83, -1.84, -1.65, -1.45], "r²SCAN+rVV10": [-3.03, -2.04, -1.85, -1.66], "optB88-vdW": [-3.05, -2.07, -1.87, -1.68], "RPBE": [-1.83, -0.85, -0.65, -0.46]}, "agreement": "The functionals agree on the sign at 300 °C, where they differ by up to 1.22 eV, or 81% of its mean size."}}, "decomposition_in_the_gas": {"method": "Single points in Gaussian bases in our DFT code, on PBE0-D3(BJ) structures, for the single steps that a search with the learned potential OrbMol-v2 found likeliest. Saddles have transition-state theory's rates, and bonds that break without one a ceiling, from rejoining at every collision. The rates are for 10 Pa of the vapour in 100 Pa of N2, and are forward ones alone, so less is lost where the products rejoin. Surfaces, chains and routes of several steps aren't counted, and can be far faster. Against 5 measured rates of silanes' and aluminium alkyls' eliminations at high pressure, the rates were off by a mean factor of 18.1 in ωB97M-V, 19.8 in PBE0-D3(BJ) and 86.0 in r²SCAN-D4. As free-energy barriers, in ωB97M-V, 8 differences between them of over 0.2 eV (0.68 on average) were 29% off, and 100% had the right sign. So ωB97M-V missed our pass mark (tenfold, with differences under 50% off and 85% right in sign). No transition metal's rate was checked, nor the slowing at low pressure. These rates aren't in the simulation.", "Rh(C2H4)2(acac)": {"fastest_at_400_°C": "Rh(C2H4)2(acac) → Rh(C2H4)(acac) + C2H4", "log10 of a ceiling on the calculated channels' forward rate per second at 200, 300 and 400 °C": {"ωB97M-V": [1.4, 4.4, 6.1], "PBE0-D3(BJ)": [0.0, 3.3, 5.5], "r²SCAN-D4": [-1.6, 2.0, 4.5], "ωB97M(2)": [-1.4, 2.2, 4.6], "CCSD(T)": [-1.0, 2.5, 4.9]}}, "O2": {"fastest_at_400_°C": "O2 → 2 O", "log10 of a ceiling on the calculated channels' forward rate per second at 200, 300 and 400 °C": {"ωB97M-V": [-48.3, -38.7, -32.0], "PBE0-D3(BJ)": [-49.1, -39.4, -32.5], "r²SCAN-D4": [-51.4, -41.2, -34.1], "ωB97M(2)": [-47.9, -38.4, -31.7], "CCSD(T)": [-45.8, -36.6, -30.2]}}}}, "simulated_growth": {"about": "Simulated every 25 °C. Growth is the metal's atoms a nm² in the last cycle, and counts from 0.15. It's unlimited, as in chemical vapour deposition, if it's over 30 or if a dose of the precursor by itself still deposits over a quarter as much after 200 to 1,900 s of it, on the shared steps, which lack any traps or routes that this cycle's add. That deposit may then still be changing, by tenfold or more. What one reactant deposits otherwise is named at about that share, and etching is a net loss of the metal. Such rates assume an endless supply of gas. Self-limited growth needn't be saturated, since the cycle may clear the residues that stop a reactant by itself. A window is where growth is self-limited, the metal's share of the deposit is within 9 at.% of the film's, the precursor doesn't go on depositing with its residues, and no foreign solid is named. One is named only if it's favoured at the end of every dose (in unlimited growth, of the precursor's), among the elements and the incomplete set of compounds, nearly all binary, that were calculated. The face also has to hold over one atom a nm² of each of its foreign elements, even if only in whole ligands, so a solid may be favoured within a window too. Of several, the one that gains most for each of its atoms is named, though another may be more stable. All four functionals put every checked deposition from a halide, a carbonyl or RuO4 too far uphill, by about half of its enthalpy's mean size, so a lack of growth, or etching, may be false even where they agree.", "doubt": "Its outcome depends on steps whose tops weren't found. The precursor's carbon has no sink in the model's main runs, so any that stays shuts the face, and limits the growth by assumption. A lack of deposition by the precursor alone, or a window's upper end, is therefore no sign that it's stable. In the other limit, if its carbon can also become graphite with no barrier, which may be too easy, the precursor alone first goes on depositing at 150 °C in rev-vdW-DF2. Only bare C atoms and chains become graphite, so any other fragments can jam the face, and delay that by over 100 K. RhO2 leaves as fast as its vapour pressure in the model allows at 350 to 400 °C in RPBE. That rate is an upper bound, and the pressure can be several powers of ten off, so any etching, onset or end of growth there is unsure. Up to 400 °C the film is etched as RhO2 in only some functionals (375 to 400 °C in RPBE), so that may be their error. At 375 °C that gas's vapour pressure is about 1e-17 Pa in rev-vdW-DF2, 1e-23 Pa in r²SCAN+rVV10, 1e-18 Pa in optB88-vdW and 1e-5 Pa in RPBE. Whether rev-vdW-DF2 has a window rests on which adsorbates are assumed to crowd each other.", "rev-vdW-DF2": {"outcomes": {"50 °C": "no growth of Rh, with solid C favoured", "75 to 100 °C": "self-limited growth, with solid C favoured", "125 to 650 °C": "self-limited growth"}, "°C": [100, 150, 200, 250, 300, 350, 400], "Rh in a cycle": [1.3, 2.3, 1.8, 2.0, 2.7, 3.3, 3.5], "Rh from the precursor alone, with no sink for its carbon": [0, 0, 0, 0, 0, 0, 0], "Rh from the precursor alone, if its residues can form solids, and its carbon graphite, with no barrier": [0.028, 0.38, 3.2, 44, 410, 2700, 13000], "C left in broken ligands by its first dose": [14, 13, 10, 9.7, 10, 10, 10], "at_50_°C_where_the_cycles_give_no_growth": {"left_on_each_nm2": {"O*": 9.7, "CH*": 4.3, "CH3C*": 1.8, "CH3C(O)O*": 1.4}, "most_limiting_step": "CH* + O* → HCO*, in the dose and purge of O2. Its barrier on the bare face is 1.68 eV. Made ten times faster both ways, it raises the growth a few cycles later from 0.025 to 0.079, the most of 30 tried that pile up no residue. Over the last 20 of 200 more cycles the mean growth is 0.074 with that haste, and 0.025 without."}}, "r²SCAN+rVV10": {"outcomes": {"50 to 100 °C": "no growth of Rh, with solid C favoured", "125 to 200 °C": "self-limited growth, with solid C favoured", "225 to 650 °C": "self-limited growth"}, "°C": [100, 150, 200, 250, 300, 350, 400], "Rh in a cycle": [0.13, 1.6, 2.5, 2.3, 2.4, 3.0, 3.5], "Rh from the precursor alone, with no sink for its carbon": [0, 0, 0, 0, 0, 0.0064, 0.0066], "Rh from the precursor alone, if its residues can form solids, and its carbon graphite, with no barrier": [0.016, 0.027, 1.5, 25, 250, 1800, 8900], "C left in broken ligands by its first dose": [16, 15, 12, 12, 11, 11, 12], "at_100_°C_where_the_cycles_give_no_growth": {"left_on_each_nm2": {"O*": 12, "CH*": 4.1, "CH3C*": 3.5, "H*": 2.0}, "most_limiting_step": "CH3C* + O* → CH3CO*, in the dose and purge of O2. Its barrier on the bare face is 1.79 eV. Made ten times faster both ways, it raises the growth a few cycles later from 0.13 to 0.28, the most of 29 tried that pile up no residue. Over the last 20 of 200 more cycles the mean growth is 0.28 with that haste, and 0.13 without."}}, "optB88-vdW": {"outcomes": {"50 °C": "no growth of Rh, with solid C favoured", "75 °C": "self-limited growth, with solid C favoured", "100 °C": "no growth of Rh, with solid RhO2 favoured", "125 to 650 °C": "self-limited growth"}, "°C": [100, 150, 200, 250, 300, 350, 400], "Rh in a cycle": [0.033, 2.8, 2.6, 2.5, 3.4, 4.1, 4.4], "Rh from the precursor alone, with no sink for its carbon": [0, 0, 0, 0.0062, 0.011, 0.013, 0.017], "Rh from the precursor alone, if its residues can form solids, and its carbon graphite, with no barrier": [0.0087, 0.78, 13, 170, 1400, 8500, 39000], "still_changing_in_the_last_cycle": "100 °C", "earlier_cycles_that_did_grow_where_the_last_doesn't,_if_ten_or_more": {"100 °C": 26}, "C left in broken ligands by its first dose": [15, 13, 12, 11, 11, 11, 11], "at_50_°C_where_the_cycles_give_no_growth": {"left_on_each_nm2": {"O*": 9.6, "CH*": 2.0, "CH2C(O)CHC(CH2)O*": 1.6, "CH3C(O)O*": 1.5}, "most_limiting_step": "The face is still slowly filling with O, of which the doses remove less than they bring."}}, "RPBE": {"outcomes": {"50 to 325 °C": "no growth of Rh, with solid RhO2 favoured", "350 °C": "no growth of Rh", "375 to 650 °C": "etching"}, "°C": [100, 150, 200, 250, 300, 350, 400], "Rh in a cycle": [0, 0, 0, 0, 0, -0.074, -1.5], "Rh from the precursor alone, with no sink for its carbon": [0, 0, 0, 0, 0, 0, 0], "Rh from the precursor alone, if its residues can form solids, and its carbon graphite, with no barrier": [0, 0, 0, 0, 0, 0, 0], "C left in broken ligands by its first dose": [0, 0, 0, 0, 0, 0, 0], "at_350_°C_where_the_cycles_give_no_growth": {"left_on_each_nm2": {"O*": 8.0}}}, "rev-vdW-DF2, if every adsorbate crowds every other": {"50 to 225 °C": "no growth of Rh, with solid C favoured", "250 to 425 °C": "no growth of Rh, with solid RhO2 favoured", "450 to 650 °C": "self-limited growth"}}, "one_simulated_cycle": {"about": "Cycle 3 of rev-vdW-DF2's simulation at 275 °C, on each nm². Only the largest amounts are given.", "doses": [{"dose": "Rh(C2H4)2(acac)", "gases_given_off_less_taken_up": {"H2(g)": 8.3, "CO2(g)": 5.8, "H2O(g)": 2.8, "Rh(C2H4)2(acac)(g)": -2.3, "CO(g)": 2.1, "C2H4(g)": 2.0}, "left_after_its_purge": {"CH*": 3.0, "CHC*": 1.5, "O*": 1.5, "C*": 1.3, "C2*": 0.76}}, {"dose": "O2", "gases_given_off_less_taken_up": {"O2(g)": -16, "CO2(g)": 8.9, "H2O(g)": 1.7, "H2(g)": 0.56}, "left_after_its_purge": {"O*": 13}}]}, "simulated_window_up_to_400_°C": {"rev-vdW-DF2": "125 to 400 °C", "r²SCAN+rVV10": "225 to 400 °C", "optB88-vdW": "125 to 400 °C", "RPBE": "none", "agreement": "The functionals disagree on whether there is one.", "rev-vdW-DF2, if every adsorbate crowds every other": "none", "rev-vdW-DF2, if the steps whose tops weren't found have no barrier": "150 to 400 °C", "what the precursor's own deposition leaves of each window if its carbon can also become graphite with no barrier": {"rev-vdW-DF2": "125 to 150 °C", "r²SCAN+rVV10": "none", "optB88-vdW": "125 °C"}, "caveat": "Within rev-vdW-DF2's window, a long dose of the precursor by itself favours solid C. It might go on decomposing on that solid, which the model can't show, so a real window may end far lower.", "solids_within_a_cycle": "At 275 °C rev-vdW-DF2 favours solid C after Rh(C2H4)2(acac), by 1.02 eV an atom; and RhO2 after O2, by 0.39 eV an atom. The model keeps such atoms on top, for another dose to remove, so a real film may be less pure, or that solid.", "self-limited growth, without the window's other conditions": {"rev-vdW-DF2": "75 to 400 °C", "r²SCAN+rVV10": "125 to 400 °C", "optB88-vdW": "75 and 125 to 400 °C", "RPBE": "none"}}}